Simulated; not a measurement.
{"formula": "AgBF4", "space_group": "Pnma", "property": "dielectric response", "method": {"name": "r²SCAN perturbation theory, at 0 K", "program": "dft", "known_error": "In our tests against measurements, in r²SCAN, electronic permittivities under 5, in transition metals' compounds, were typically 10% off (4 crystals), and static ones under 20 were 4% off (85, mostly measured at room temperature)."}, "notes": ["The indices and the reflectance, at normal incidence, hold well below the gap and above the vibrations, and the polarisability is by Clausius and Mossotti's relation. A single permittivity is a mean over directions, and the single index and the reflectance follow from the mean electronic permittivity. The principal indices are listed lowest first, and the birefringence is their spread.", "Tensors have x along a and y in the plane of a and b, and a Born tensor is that of the atom at its site's listed position, with a row for each direction of the field. An element's sites are numbered in the structure's order.", "The listed frequencies are harmonic, at Γ and transverse, with each degenerate set given once. Stability away from Γ wasn't calculated.", "The remaining notes are on the crystal's structure and ground state.", "r²SCAN puts Cu's and Ag's filled d levels too high, so such a compound's gap is typically 1 to 2 eV too narrow, and can close."], "values": {"static_permittivity": 7.74, "electronic_permittivity": 2.25, "ionic_permittivity": 5.49, "refractive_index": 1.5, "principal_refractive_indices": [1.498, 1.501, 1.501], "birefringence": 0.003, "reflectance_below_the_gap": 0.04, "electronic_polarisability_Å3_per_formula_unit": 4.96, "static_permittivity_tensor": [[5.56, 0, 0], [0, 10.8, 0], [0, 0, 6.9]], "electronic_permittivity_tensor": [[2.25, 0, 0], [0, 2.25, 0], [0, 0, 2.24]], "born_charges_e": [{"site": "Ag", "mean": 1.43, "tensor": [[1.5, 0, -0.02], [0, 1.37, 0], [-0.04, 0, 1.42]]}, {"site": "B", "mean": 2.43, "tensor": [[2.38, 0, 0.04], [0, 2.51, 0], [-0.01, 0, 2.4]]}, {"site": "F1", "mean": -0.95, "tensor": [[-1.0, 0, 0.34], [0, -0.75, 0], [0.33, 0, -1.09]]}, {"site": "F2", "mean": -0.93, "tensor": [[-1.27, 0, 0.39], [0, -0.66, 0], [0.4, 0, -0.87]]}, {"site": "F3", "mean": -0.99, "tensor": [[-0.8, -0.01, -0.01], [-0.02, -1.23, 0.29], [0.01, 0.29, -0.93]]}], "infrared_active_frequencies_cm-1": [40, 61, 76, 77, 92, 93, 100, 118, 132, 141, 167, 353, 355, 370, 509, 510, 518, 527, 528, 768, 772, 985, 1030, 1037, 1078, 1154], "permittivity_that_each_adds": [1.72, 0.17, 0.99, 0.27, 0.0, 0.82, 0.01, 0.39, 0.11, 0.49, 0.01, 0.0, 0.0, 0.0, 0.01, 0.01, 0.0, 0.01, 0.0, 0.0, 0.0, 0.18, 0.15, 0.01, 0.13, 0.0], "other_optical_frequencies_cm-1": [28, 30, 44, 48, 59, 63, 64, 76, 77, 79, 84, 97, 100, 105, 109, 110, 115, 118, 129, 134, 140, 149, 350, 351, 351, 356, 368, 506, 513, 518, 519, 521, 530, 535, 771, 776, 981, 1002, 1009, 1031, 1065, 1086, 1099], "highest_polar_longitudinal_frequency_cm-1": 1174}, "structure": {"cell": {"a": 8.016, "b": 5.25, "c": 6.709}, "sites": [["Ag", "4c", 0.1792, 0.25, 0.1675], ["B", "4c", 0.0665, 0.25, 0.6847], ["F", "4c", 0.2008, 0.25, 0.5523], ["F", "4c", 0.4153, 0.25, 0.9164], ["F", "8d", 0.0767, 0.0321, 0.8076]], "relaxed_in": "r²SCAN", "starting_structure": "a measured one from the Crystallography Open Database"}, "ground_state": {"method": "r²SCAN", "program": "dft", "energy_above_hull_meV_per_atom": 0, "magnetic_order": "none"}, "notes_on_the_results": {"notes": ["Of the 5.49 that the ions add to the mean permittivity, 1.72 comes from the vibration at 40 cm⁻¹ (kinetic energy 84% F and 14% Ag), 0.99 from that at 76 cm⁻¹ (68% F and 27% Ag) and 0.82 from that at 93 cm⁻¹ (70% F and 26% Ag). The polar vibrations' mean frequency, weighted by what each adds and taken over inverse squares, is 61 cm⁻¹.", "The lowest optical vibration's kinetic energy is 65% Ag and 33% F, and the highest one's 79% B and 21% F.", "The structure's symmetry forbids piezoelectricity."]}, "run_times": {"this_property": ["r²SCAN DFPT Γ-point phonons, permittivity and Born charges with their ground state (24 atoms, 36 k-points): 5.1 min on 16 vCPUs (AMD EPYC)."]}}